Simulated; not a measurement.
{"formula": "Ru2FeSn", "space_group": "Fm-3m", "property": "surface energy and work function", "of": {"face": "(1 0 0)", "terminations": ["2 Ru, with FeSn at 1.55 Å beneath it as cut", "FeSn, with 2 Ru at 1.55 Å beneath it as cut"]}, "method": {"name": "r²SCAN on a slab", "program": "dft", "known_error": "In our r²SCAN tests on four faces of Fe and Ni, work functions were 0.25 to 1.0 eV too low, and Fe's mean surface energy matched measurement; other magnets' are untested."}, "notes": ["The slab was started in the crystal's magnetic order, and no other was tried at the face.", "The surface stress is rough: in our test on one face of a metal, it went from 0.8 to 1.9 N/m with the mesh and the thickness.", "The moments are sizes, for each element's outermost atoms, however deep those lie. Each is within a sphere whose radius is about 0.4 of its atom's shortest bond, so a change in that bond at the face changes the value by that alone.", "The cut breaks 20.9 Ru–Fe (2.68 Å), 20.9 Ru–Sn (2.68 Å), 10.5 Fe–Sn (3.09 Å) and 10.5 Ru–Ru (3.09 Å) bonds per nm², for the two new faces together.", "The slab's two sides differ, so its energy and stress are their means, and any pair of numbers is in the order of the terminations.", "The slab is bare and stoichiometric. A learned potential (PET-OMat) chose its cut and starting positions, from which r²SCAN relaxed it, with its middle held. A reconstruction may have been missed, and no other thickness was tried.", "The values leave out spin–orbit coupling.", "The remaining notes are on the crystal's structure and ground state.", "r²SCAN can give a metal moments that are too large, or that the real one lacks, and can choose the wrong order."], "structure": {"cell": {"a": 6.184}, "sites": [["Ru", "8c", 0.25, 0.25, 0.25], ["Fe", "4a", 0, 0, 0], ["Sn", "4b", 0.5, 0.5, 0.5]], "relaxed_in": "r²SCAN", "starting_structure": "a measured one from the Crystallography Open Database", "slab": {"atoms": 16, "thickness_A": 12.4, "surface_cell": {"a": 4.37, "b": 4.37, "gamma": 90.0}}}, "values": {"mean_surface_energy_J_per_m2": 2.58, "work_function_eV": [4.25, 3.87], "mean_tensile_surface_stress_averaged_over_directions_N_per_m": 2.4, "outer_atoms_move_out_from_slab_middle_A": [{"Ru": -0.1}, {"Sn": 0.11, "Fe": -0.17}], "moment_within_spheres_of_topmost_atoms_μB": [{"Ru": 1.25, "Fe": 3.3}, {"Ru": 0.73, "Fe": 3.35}], "their_moment_within_spheres_in_the_crystal_μB": [{"Ru": 0.56, "Fe": 3.35}, {"Ru": 0.56, "Fe": 3.35}]}, "ground_state": {"method": "r²SCAN", "program": "dft", "energy_above_hull_meV_per_atom": 0, "magnetic_order": "ferromagnetic"}, "notes_on_the_results": {"notes": ["Another cut of this face gives 2.51 J/m²."]}, "run_times": {"this_property": ["The learned potential PET-OMat, first guess at the structure, which DFT may not use (4 atoms): 10 s on 4 vCPUs (AMD EPYC).", "The learned potential PET-OMat, screening and relaxations of candidate slabs, 3 runs (at most 96 atoms): from 19 s (1 face) to 75 s (8 faces) on 16 vCPUs (AMD EPYC), summing to 1.9 min.", "r²SCAN relaxation in a fixed cell, 6 runs (spin-polarised, cell with vacuum): from 21 s (12 atoms, 81 k-points, 5 steps) to 2.0 min (32 atoms, 45 k-points, 6 steps) on 16 vCPUs (AMD EPYC), summing to 6.4 min.", "r²SCAN single point, 8 runs (spin-polarised): from 19 s (12 atoms, 169 k-points, cell with vacuum) to 2.4 min (24 atoms, 104 k-points, cell with vacuum) on 16 vCPUs (AMD EPYC), summing to 9.9 min.", "r²SCAN single point, 3 runs (4 atoms, spin-polarised): from 72 s (3,211 k-points) to 2.5 min (3,510 k-points) on 4 vCPUs (AMD EPYC), summing to 5.0 min.", "Together these used 5.2 vCPU-hours.", "These runs were for 6 cuts of its faces together."]}}